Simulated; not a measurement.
{"formula": "TlCl", "space_group": "Cmcm", "property": "phonon spectrum", "method": {"name": "harmonic phonons by finite displacements in r²SCAN+rVV10", "program": "The DFT code for the forces and phonopy 4.13 for the interpolation, with our own scripts for the force constants and sums", "known_error": "In our tests of r²SCAN on insulators without moments, the highest optical frequency at Γ, without any longitudinal shift, was typically 1.3% from the measured one (91 crystals) and the entropy at 298 K 1.2% (62), with nine in ten within about 6 and 4%, but one soft polar mode was 30% too low."}, "notes": ["The force constants are from frozen waves at 12 distinct wavevectors, on a superlattice that is at least 12 Å across.", "The LO–TO splitting is from Born charges and ε∞ found by perturbation theory with r²SCAN.", "The optical frequencies at Γ are without the shift of the longitudinal modes.", "The sums over the modes are given whether or not the crystal survives to each temperature, and leave out anharmonicity and thermal expansion.", "An instability between the calculated wavevectors could be missed, as could a weak one to a uniform strain.", "The Debye temperature is that of a Debye spectrum with the same mean frequency, and can lie far from the usual one, which rests on the sound waves.", "Wavevectors q are in the reciprocal axes of the conventional cell. After ≡ comes the shortest equivalent one.", "The vibrations are calculated without spin–orbit coupling, which can shift them with such heavy atoms.", "The remaining notes are on the crystal's structure and ground state.", "A real form can lie above another if it is made at high pressure or temperature. DFT can also misrank two forms, as r²SCAN puts rutile above anatase, and hcp Co above bcc.", "Without spin–orbit coupling, the gap in r²SCAN+rVV10 of a halide of Tl or Pb is typically about 10% too narrow.", "With spin–orbit coupling a gap in r²SCAN+rVV10 is usually too narrow, so it needn't be nearer the real one than the gap without."], "caution": "Some of these results are doubtful; see the notes after them.", "structure": {"cell": {"a": 4.131, "b": 11.875, "c": 4.788}, "sites": [["Tl", "4c", 0, 0.1107, 0.25], ["Cl", "4c", 0, 0.3606, 0.25]], "relaxed_in": "r²SCAN+rVV10", "starting_structure": "a calculated one from the Materials Project"}, "values": {"has_imaginary_modes": false, "highest_frequency_cm-1": 179, "optical_frequencies_at_gamma_cm-1": [24, 42, 55, 79, 85, 96, 98, 100, 112], "highest_longitudinal_frequency_at_gamma_cm-1": 179, "frequencies_at_zone_boundary_cm-1": {"q = (1, 0, 0) ≡ (0, 1, 0)": [16, 19, 26, 33, 46, 60, 86, 88, 89, 93, 132, 175], "q = (1/2, 1/2, 1/2)": [24, 24, 31, 31, 48, 48, 79, 79, 96, 96, 124, 124], "q = (1, 0, 1/2) ≡ (0, 1, 1/2)": [26, 26, 31, 31, 75, 75, 112, 112, 117, 117, 166, 166], "q = (1/2, 1/2, 0)": [27, 33, 40, 47, 58, 66, 112, 120, 127, 133, 134, 162], "q = (0, 0, 1/2)": [31, 31, 38, 38, 62, 62, 105, 105, 115, 115, 154, 154]}, "dispersion_cm-1": {"(ζ, 0, 0)": {"ζ = 0": [0, 0, 0, 24, 42, 55, 79, 96, 98, 100, 112, 165], "ζ = 1/4": [14, 26, 38, 41, 46, 57, 101, 106, 114, 117, 119, 164], "ζ = 1/2": [26, 33, 43, 47, 56, 67, 114, 115, 127, 132, 134, 163], "ζ = 3/4*": [29, 34, 38, 43, 54, 56, 104, 109, 109, 114, 131, 166], "ζ = 1": [16, 19, 26, 33, 46, 60, 86, 88, 89, 93, 132, 175]}, "(0, ζ, 0)": {"ζ = 0": [0, 0, 0, 24, 42, 55, 79, 85, 98, 100, 112, 179], "ζ = 1/4*": [4, 8, 17, 23, 41, 57, 80, 85, 97, 99, 115, 179], "ζ = 1/2": [9, 16, 22, 31, 39, 59, 82, 85, 95, 97, 123, 177], "ζ = 3/4*": [14, 21, 23, 36, 42, 60, 85, 86, 92, 94, 129, 175], "ζ = 1": [16, 19, 26, 33, 46, 60, 86, 88, 89, 93, 132, 175]}, "(0, 0, ζ)": {"ζ = 0": [0, 0, 0, 24, 42, 55, 85, 96, 98, 100, 112, 176], "ζ = 1/8*": [13, 15, 23, 25, 47, 54, 88, 97, 103, 105, 111, 175], "ζ = 1/4*": [24, 25, 28, 40, 52, 56, 95, 99, 109, 111, 121, 171], "ζ = 3/8*": [30, 30, 32, 41, 58, 61, 102, 106, 106, 117, 139, 164], "ζ = 1/2": [31, 31, 38, 38, 62, 62, 105, 105, 115, 115, 154, 154]}}, "density_of_states": {"bin_width_cm-1": 10, "percent_of_modes": [0, 2, 12, 14, 8, 9, 4, 1, 4, 7, 9, 11, 6, 4, 2, 2, 3, 1]}, "mean_frequency_cm-1": 79, "mean_frequency_by_element_cm-1": {"Tl": 44, "Cl": 113}, "debye_temperature_of_the_mean_frequency_K": 151, "widest_gap_cm-1": 0, "zero_point_energy_meV_per_atom": 14.6, "vibrational_free_energy_meV_per_atom": {"50 K": 11, "100 K": 0, "200 K": -38, "298 K": -88, "600 K": -287, "1000 K": -610}, "vibrational_entropy_J_per_K_mol_atoms": {"50 K": 14.5, "100 K": 28.0, "200 K": 44.1, "298 K": 53.8, "600 K": 71.1, "1000 K": 83.8}, "isochoric_heat_capacity_J_per_K_mol_atoms": {"50 K": 16.4, "100 K": 22.0, "200 K": 24.1, "298 K": 24.6, "600 K": 24.8, "1000 K": 24.9}, "isochoric_specific_heat_at_298_K_J_per_g_K": 0.205, "mean_on_site_force_constant_N_per_m": {"Tl": 30, "Cl": 28}, "rms_displacement_along_one_axis_at_298_K_Å": null, "rms_displacement_along_one_axis_at_0_K_Å": null, "rms_displacement_by_axis_at_298_K_Å": null}, "measured": ["Measured on TlCl (cubic, Pm-3m): Debye temperature 126 K (single crystal).", "Measured on TlCl (Pm-3m): Debye temperature 124 K.", "Measured on TlCl (Pm-3m): heat capacity 50.9 J/(mol K) (298 K).", "Measured on TlCl (cubic, Pm-3m): heat capacity 53 J/(mol K) (276 to 318.5 K).", "Measured on TlCl (Pm-3m): standard entropy 108.4 J/(mol K), or 54.2 J/(K·mol of atoms) (298.15 K).", "Measured on TlCl (Pm-3m): standard entropy 25.8 cal/(mol K), or 54 J/(K·mol of atoms) (298 K).", "Measured on TlCl (Pm-3m): standard entropy 111.2 J/(mol K) (298 K).", "Measured on TlCl (Pm-3m): zone-centre LO phonon 158 cm⁻¹ (infrared reflectivity oscillator fit)."], "ground_state": {"method": "r²SCAN+rVV10", "program": "dft", "energy_above_hull_meV_per_atom": 14, "magnetic_order": "none"}, "notes_on_the_results": {"notes": ["No mode is imaginary at the wavevectors that were calculated. Between them the interpolation dips to 9i cm⁻¹ in a few modes, which is probably its own error. Calculated directly at q = (1/4, 0, 0), where it gave 6i, the lowest mode is 14 cm⁻¹.", "The zone's boundary is listed only where a wave doubles the cell. The softest mode there has 95% of its kinetic energy on Tl, and moves the atoms mostly along a. Tl moves furthest.", "The spectrum has no gap wider than 6 cm⁻¹.", "The displacements are unsettled and may be far off, and the sums at 50 to 200 K are less sure than the rest, since they rest on the longest waves, which the interpolation makes too soft.", "The dispersion's lines are in the reciprocal axes of the conventional cell, and run from Γ up to the wave that doubles the primitive cell. A point with * is interpolated, which is least sure for the lowest branches, and can make a real mode imaginary. At ζ = 0 the longitudinal modes have their shift for that direction. Here the interpolation may well make the lowest modes too soft.", "The remaining notes are on the crystal's structure and ground state.", "The crystal lies 14 meV per atom above another structure of this formula, a measured one (COD 9008794) in space group Pm-3m."]}, "run_times": {"this_property": ["r²SCAN+rVV10 single point, 8 runs (4 atoms): from 7 s to 16 s (both of those: 288 k-points) on 4 vCPUs (AMD EPYC), summing to 1.8 min.", "r²SCAN+rVV10 single point, 38 runs: from 7 s (8 atoms, 144 k-points) to 24 s (32 atoms, 20 k-points) on 16 vCPUs (AMD EPYC), summing to 8.1 min.", "r²SCAN DFPT permittivity and Born charges with their ground state (4 atoms, 144 k-points, further k-points of its own for the field's response): 30 s on 4 vCPUs (AMD EPYC).", "phonopy, phonon spectrum and thermal properties from given force constants (4 atoms): 2 s on 4 vCPUs (AMD EPYC).", "phonopy, phonon density of states from given force constants (4 atoms): 2 s on 4 vCPUs (AMD EPYC).", "phonopy, phonon dispersion from given force constants (4 atoms): 2 s on 4 vCPUs (AMD EPYC).", "Together these used 2.3 vCPU-hours."]}}